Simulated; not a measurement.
{"property": "adsorption energy", "adsorbate": "OCH3", "adsorbate_name": "methoxy radical", "adsorbate_formula": "CH3O", "surface": "α-cristobalite SiO₂(101) with 4.9 single silanols per nm²", "series": ["Adsorption of OCH3 on the metals, nitrides and oxides that meet in selective deposition, changing the surface"], "definition": "The energy of the slab with one adsorbate, less those of the relaxed clean slab and the free adsorbate, so that a negative one means binding. It has no zero-point, thermal or spin–orbit term.", "method": "Plane-wave PAW DFT, with a dipole correction and Gaussian smearing of 0.01 eV, extrapolated to none. r²SCAN+rVV10 relaxed the slabs at a cutoff of 570 eV with the Γ point. rev-vdW-DF2, RPBE-D3, HSE06-D3 and ωB97M-V are self-consistent single points on those structures, at 510 eV (570 for ωB97M-V). D3 is the dftd3 library's, with zero damping for RPBE and Becke–Johnson damping for HSE06. The free adsorbate is in a box, at Γ. The DFT code's cutoffs are the middle of a smooth edge, and its single points have its search for lower electronic states. Its runs with the adsorbate are spin-polarised, with the total moment held.", "slab": "The slab was cut from the bulk crystal, with two sheets of tetrahedra. Its lowest layers are held at the bulk's places, and their cut bonds are capped with H. Its top was annealed with the learned potential PET-MAD-S 1.6, and r²SCAN+rVV10 then chose among several forms. Its cell has 64 O, 32 Si and 16 H, and one adsorbate on one side, which is 0.61 per nm².", "search": "The learned potential PET-MAD with D3 proposed poses from 80 starts and 48 further moves. DFT took a few steps in 11 trials, and went on to relax 5. The search was for the whole molecule, and didn't look for its reactions, whose products may lie much lower. Starts were put in contact, so a barrier may lie between the gas and a structure here.", "known_errors": "Against 14 measured energies of small molecules on hydroxylated silica, r²SCAN+rVV10 failed our check. It missed them by 0.51 eV on average (95% of their mean), mostly binding too strongly, and changes between like cases by 0.30 eV (326%). The other methods' errors in the energies were 83% in rev-vdW-DF2, 78% in RPBE-D3, 101% in HSE06-D3 and 93% in ωB97M-V. All but one of those cases set a powder against the best site of a small patch of glass, which has deep hollows and strained Si. They leave out additions across a Si–O bond, by a rule made after the first results. On quartz, the one crystal, r²SCAN+rVV10's error was 5%. None of those adsorbates was a radical or a reactive fragment. In 76 adsorptions of molecules on silicon and, less often, its oxide and nitride, mostly weak ones, the mean differences from our values corrected to CCSD(T) were 8% (0.05 eV) for r²SCAN+rVV10, 10% for rev-vdW-DF2, 12% for ωB97M-V, 15% for RPBE-D3 and 17% for HSE06-D3. In 70 random cases, two searches that were at least as thorough as this one differed by over 0.05 eV in five (by up to 1.2 eV, or about 50%), and in a sixth only one of them found a minimum with the molecule whole. So a lower structure is missed in a few per cent or more. In 25 cases, 1.3 to 2 times the area moved the energy by 0.02 eV on average (1%), and 0.19 at most. In 27 cases on nine crystalline faces, a slab half as thick again moved it by 0.01 eV on average (1%) and 0.08 at most, but on rutile TiO₂(110) the thickness moved it by up to 0.3 eV (12%).", "adsorption_energy_eV": {"r²SCAN+rVV10": -0.54, "rev-vdW-DF2": -0.57, "RPBE-D3": -0.46, "HSE06-D3": -0.53, "ωB97M-V": -0.48}, "agreement": "The 5 functionals agree on the sign. They span 0.11 eV, or 20% of r²SCAN+rVV10's value.", "in_r²SCAN+rVV10": {"geometry": {"about": "A bond here is a distance within 0.4 Å of the sum of two covalent radii, or 0.3 Å with H.", "binding": "No atom of it is within bonding distance of the surface. It accepts 2 hydrogen bonds.", "hydrogen_bonds_ang": [{"surface O–H···O": 1.76}, {"surface O–H···O": 1.91}], "height_of_its_lowest_O_over_the_outermost_O_ang": 1.23, "its_most_changed_bonds_free_and_adsorbed_ang": {"C–H": [[1.109, 1.116], [1.1, 1.094], [1.1, 1.102]], "C–O": [[1.356, 1.352]]}, "largest_move_in_the_slab_but_for_H_ang": {"O": 0.45}, "shortest_distance_to_its_periodic_images_ang": 10.93}, "parts_of_the_energy_eV": {"straining_the_slab": 0.22, "straining_the_adsorbate": 0.01, "joining_the_two_in_those_shapes": -0.77}, "rVV10's_term_within_the_whole_eV": -0.11, "bader_charges_e": {"net_on_the_adsorbate's_atoms": 0.03, "at_its_closest_bonds_before_and_after": {"surface H (which had bonds to 1 O)": [0.62, 0.65], "adsorbate O (which had bonds to 1 C)": [-0.7, -0.78]}}, "dipole_of_the_free_adsorbate_debye": 2.03, "shift_of_the_vacuum_level_on_adsorption_eV": -0.37, "moments_muB": {"free_adsorbate": 1.0, "clean_slab": 0.0, "slab_with_the_adsorbate": 1.0, "of_which_on_the_adsorbate_by_hirshfeld": 0.98}, "vibrations": {"about": "Harmonic and unscaled. The slab is fixed. Modes against the surface are rough, and those under 100 cm⁻¹ aren't listed.", "free_per_cm": [2995, 2950, 2875, 1508, 1350, 1346, 1113, 955, 665], "adsorbed_per_cm": [3054, 2938, 2775, 1496, 1333, 1305, 1164, 1041, 790, 197, 178, 144, 115], "change_of_zero_point_energy_on_adsorption_eV": 0.06}, "structure": {"about": "In Å, from the slab's nearest atom, with z along the outward normal.", "cell_ang": [[12.857, 0.0, 0.0], [-2.052, 12.692, 0.0], [0.0, 0.0, 25.0]], "adsorbate": ["C 1.17 -2.10 1.41", "O 1.23 -0.83 0.94", "H 1.78 -2.21 2.32", "H 1.75 -2.71 0.67", "H 0.16 -2.50 1.52"], "nearest_atoms_of_the_slab": ["H 0.00 0.00 0.00", "H 2.64 0.18 0.14", "O 3.43 -2.87 -0.61", "O -0.46 0.48 -0.71", "H 4.33 -2.68 -0.32", "O 3.33 0.78 -0.18", "O 1.68 -3.82 -2.34", "Si 3.24 -3.47 -2.11", "O 0.30 -1.66 -2.13", "Si -0.55 -0.28 -2.15", "Si 0.21 -3.21 -2.58", "O -0.83 -4.03 -1.65"]}}, "orbital_levels_from_the_vacuum_eV": {"about": "A thin slab's edges differ from a thick crystal's, and may be those of either face. An empty level within 1.2 eV of the vacuum is left out.", "r²SCAN+rVV10": {"clean_slab_over_the_whole_zone": {"highest_filled": -8.31, "lowest_empty": -1.59}, "free_adsorbate": {"highest_filled": -6.38, "lowest_empty": -4.51}, "with_the_adsorbate_on_the_mesh": {"highest_filled": -7.58, "lowest_empty": -5.72, "shares_of_those_on_the_adsorbate": [0.87, 0.94]}}, "HSE06": {"clean_slab_over_the_whole_zone": {"highest_filled": -9.17, "lowest_empty": -1.4}, "free_adsorbate": {"highest_filled": -7.39, "lowest_empty": -3.95}, "with_the_adsorbate_on_the_mesh": {"highest_filled": -8.54, "lowest_empty": -5.13, "shares_of_those_on_the_adsorbate": [0.87, 0.94]}}}, "runs_below": "They are those on the slab with its adsorbate, and any that ran out of memory. The references' had like inputs, and are left out with their warnings. The first steps were stopped after six on purpose, which the DFT code can call a failure.", "run_times": ["search for poses with the learned potential PET-MAD-S 1.6.0 and D3 (117 atoms): 1,216 s on 16 vCPUs (AMD EPYC).", "r²SCAN+rVV10 first steps from several poses in the DFT code, 3 runs (117 atoms): 357 to 764 s each on 8 vCPUs (AMD EPYC).", "r²SCAN+rVV10 relaxation, 5 runs (117 atoms): 381 to 1,094 s each on 8 vCPUs (AMD EPYC).", "r²SCAN+rVV10 forces at displaced structures, for vibrations, in the DFT code (117 atoms): 1,418 s on 8 vCPUs (AMD EPYC).", "r²SCAN+rVV10 single point, 2 runs (117 atoms): 168 to 620 s each on 8 vCPUs (AMD EPYC, Intel Xeon).", "rev-vdW-DF2 and RPBE single points (117 atoms): 86 s on 8 vCPUs (AMD EPYC).", "HSE06 single point (117 atoms): 1,391 s on 8 vCPUs (Intel Xeon).", "run in the DFT code that needed more memory: 505 s on 8 vCPUs (Intel Xeon).", "run in the DFT code that needed more memory: 2,887 s on 16 vCPUs (Intel Xeon).", "ωB97M-V single point (117 atoms): 758 s on 32 vCPUs (AMD EPYC)."]}